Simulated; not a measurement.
{"formula": "WNi2Ir2", "space_group": "C2/m", "property": "plasma frequency and Fermi velocity", "method": {"name": "r²SCAN", "program": "The DFT code and BoltzTraP2 26.3.1", "known_error": "In our tests on 28 metals, its plasma frequencies missed the measured ones by 13% in the median and were mostly too high, most of all in the magnets Fe and FeSn, at 1.7 and 2.6 times the measured."}, "notes": ["BoltzTraP2 interpolated the bands from 2295 irreducible k-points. The sums over the Fermi surface are at 300 K, without spin–orbit coupling. The plasma frequency is Drude's, unscreened. All electrons are taken to have one mean free path λ, which isn't calculated. Correlations that make electrons heavier are left out.", "These are the figures of the magnetic order that is given, and can change much with that order."], "caution": "The crystal's structure or ground state is in some doubt; see the notes after the results.", "structure": {"cell": {"a": 8.346, "b": 3.714, "c": 5.875, "beta": 134.08}, "sites": [["W", "2a", 0, 0, 0], ["Ni", "4i", 0.2022, 0, 0.8109], ["Ir", "4i", 0.4031, 0, 0.6012]], "relaxed_in": "r²SCAN", "starting_structure": "a calculated one from the Alexandria database"}, "values": {"plasma_frequency_eV": 4.39, "rms_fermi_velocity_1e5_m_per_s": 2.97, "resistivity_times_mean_free_path_1e-16_ohm_m2": 8.83, "lowest_plasma_frequency_eV": 3.96, "highest_plasma_frequency_eV": 4.88, "resistivity_times_mean_free_path_along_best_axis_1e-16_ohm_m2": 7.75, "resistivity_times_mean_free_path_along_worst_axis_1e-16_ohm_m2": 10.7, "spin_polarisation_of_current_percent": 10}, "ground_state": {"method": "r²SCAN", "program": "dft", "energy_above_hull_meV_per_atom": 105, "magnetic_order": "ferromagnetic", "kind_of_order_is_decided_in_this_method": false}, "notes_on_the_results": {"notes": ["The plasma frequency is 4.88 eV at 16° from a, 4.27 along b and 3.96 at 16° from the normal to the ab plane, with a root mean square of 4.39.", "The resistivity times λ is 7.75 × 10⁻¹⁶ Ω m² at 16° from a, 8.52 along b and 10.7 at 16° from the normal to the ab plane, with a harmonic mean of 8.83.", "The mean plasma frequency is 3.25 eV for the majority spin and 2.95 eV for the minority spin, which add in squares. In these sums the two spins have 0.35 and 0.75 states per eV and atom, with root-mean-square velocities of 3.90 and 2.42 × 10⁵ m/s. With one relaxation time, the current's spin polarisation is 10%, in favour of the majority spin.", "The remaining notes are on the crystal's structure and ground state.", "The magnetic order is undecided, since the lowest states are too close to rank with confidence. DFT often gives a metal weak moments that the real one lacks, so this one's may not be real.", "Spin–orbit coupling takes the ground state's largest spin moment from 0.29 to 0.20 μB."]}, "run_times": {"this_property": ["r²SCAN single point with band energies, 7 runs (5 atoms, 1,296 k-points, spin-polarised): from 14 s (bands at 320 k-points) to 26 s (bands at 765 k-points) on 16 vCPUs (Intel Xeon), summing to 2.5 min.", "BoltzTraP2, band interpolation and Boltzmann transport, 3 runs (5 atoms, 11 bands): from 9 s (328 irreducible k-points) to 28 s (2,295 irreducible k-points) on 4 vCPUs, summing to 56 s.", "Together these used 44 vCPU-minutes."]}}